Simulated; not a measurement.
{"formula": "KSbO3", "space_group": "Fd-3m", "property": "elastic stiffness", "method": {"name": "r²SCAN, from the stresses under strains of about 1% with the atoms relaxed, at 0 K", "program": "dft", "known_error": "In our tests of r²SCAN on semiconductors and insulators without moments, the bulk modulus was typically 6% from the measured one (167 crystals), and the shear modulus 4%, mostly too high (57)."}, "notes": ["The constants are the independent ones, in Voigt's notation.", "The first three moduli are a polycrystal's, as Hill's means of Reuss's and Voigt's bounds, and they give the sound speeds and the Debye temperature. The hydrostatic bulk modulus is a single crystal's, in the limit of zero pressure. The minimum conductivity is Cahill's estimate of what vibrations alone would carry in the same solid fully disordered, at high temperature, and isn't the crystal's.", "An elastically stable crystal can still have unstable vibrations.", "The values leave out spin–orbit coupling.", "The remaining notes are on the crystal's structure and ground state.", "A real form can lie above another if it is made at high pressure or temperature. DFT can also misrank two forms, as r²SCAN puts rutile above anatase, and hcp Co above bcc.", "The gap in r²SCAN is typically 20 to 30% too narrow, by our tests."], "caution": "The crystal's structure or ground state is in some doubt; see the notes after the results.", "structure": {"origin_choice": 2, "cell": {"a": 10.491}, "sites": [["K", "16c", 0, 0, 0], ["Sb", "16d", 0.5, 0.5, 0.5], ["O", "48f", 0.4305, 0.125, 0.125]], "relaxed_in": "r²SCAN", "starting_structure": "a calculated one from the Materials Project"}, "values": {"bulk_modulus_GPa": 132, "shear_modulus_GPa": 83.0, "young_modulus_GPa": 206, "poisson_ratio": 0.24, "elastically_stable": true, "elastic_constants_GPa": {"C11": 217, "C12": 89.1, "C44": 98.6}, "density_g_per_cm3": 4.81, "hydrostatic_bulk_modulus_GPa": 132, "bulk_modulus_bounds_GPa": [132, 132], "shear_modulus_bounds_GPa": [81.2, 84.8], "universal_anisotropy_index": 0.22, "bulk_over_shear_modulus": 1.59, "young_moduli_along_x_y_z_GPa": [165, 165, 165], "linear_compressibilities_along_x_y_z_per_TPa": [2.53, 2.53, 2.53], "longitudinal_sound_speed_km_per_s": 7.1, "transverse_sound_speed_km_per_s": 4.16, "mean_sound_speed_km_per_s": 4.61, "debye_temperature_K": 563, "minimum_lattice_thermal_conductivity_W_per_m_K": 1.4}, "ground_state": {"method": "r²SCAN", "program": "dft", "energy_above_hull_meV_per_atom": 20, "magnetic_order": "none"}, "notes_on_the_results": {"notes": ["The remaining notes are on the crystal's structure and ground state.", "The crystal lies 20 meV per atom above another structure of this formula, a measured one (COD 1011292) in space group Pn-3."]}, "run_times": {"this_property": ["r²SCAN relaxation in a fixed cell for the elastic constants, 2 runs (20 atoms, 4×4×4 k-mesh, 3 steps): 8 to 9 s each on 16 vCPUs (AMD EPYC).", "r²SCAN relaxation in a fixed cell for the elastic constants (20 atoms, 4×4×4 k-mesh, 2 steps): 9 s on 4 vCPUs (AMD EPYC).", "Together these used 5.1 vCPU-minutes."]}}